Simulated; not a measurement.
{"material": "amorphous SiO₂/largely crystalline HfO₂ with an oxide layer of 75% Sn and 25% Mg", "family": "dipole layers between amorphous silica and largely crystalline hafnia", "design": {"dopant": "Sn", "codopant": "Mg", "share": 25}, "added_cations_1e14_per_cm2": {"Mg": 1.81, "Sn": 5.44}, "method": "Learned potentials made this structure. NEP89 quenched the two films, and PET-MAD relaxed them, and then, with every mass set to 25 u, melted the middle of the stack at 5000 K, held it at 3200 K for 4.5 ps, cooled it to 1400 K in 9 ps and then to 100 K, and relaxed it. r²SCAN at 500 eV (PAW, Γ point, dipole correction) then relaxed it for up to 12 steps, towards 0.12 eV/Å. Atoms tagged 0 stayed where the potentials put them, and those tagged 2 moved as one body. The undoped stacks' and crystalline oxides' values were calculated beforehand in the DFT code, with the same PAW files. A threshold shift is the vacuum step of a blank, which is the same stack with a layer of HfO₂, less this stack's.", "check_against_measurements": "This method missed its check: for six elements, differences between mean shifts were 0.32 V off, where 0.25 was allowed and predicting no change gives 0.44. That supports a large change's direction, and not its size. The other quantities are unchecked. No measured shift was compared for Sn.", "limits": "There is no silicon channel, gate metal or fixed charge, and the layer was put at the interface by hand. The potentials have no explicit long-range electrostatics. PET-MAD's energies favour large dipoles more than r²SCAN's do, so it probably exaggerates differences between layers. The slab's free faces can set its gap. The melt's height is fixed by an assumed volume for each oxide, which the added thickness mostly repeats.", "note": "This is one small glass. Its step scatters from glass to glass by 0.6 to 1.2 V, depending on the layer, so only the mean of many is a prediction. A state's shares are as the DFT code divides it among the atoms, and another division would give other shares.", "zero_of_the_shifts": "The blank only adds HfO₂ to HfO₂, which should shift nothing, yet its vacuum step lies 0.26 ± 0.05 V from that of the stack with no layer, for an unknown cause. So the zero of these shifts is unsure by about that much, and those from the blank were mostly more negative than the measured ones. This layer's mean shift is negative from the blank and positive from the stack with no layer, so the calculation doesn't show which way it moves a threshold.", "threshold_shift_of_all_cells_V": {"mean": -0.098, "standard_error": 0.077, "cells": 116, "mean_from_the_stack_with_no_layer": 0.179}, "left_out_of_the_mean_because": "the gap was under 0.2 eV", "r2SCAN": {"vacuum_step_hafnia_less_silica_eV": -2.293, "slab_gap_eV": 0.04, "highest_filled_state_shares": {"Si": 0.05, "O": 0.95, "Hf": 0.0, "Sn": 0.0, "Mg": 0.0}, "lowest_empty_state_shares": {"Si": 0.02, "O": 0.55, "Hf": 0.02, "Sn": 0.41, "Mg": 0.0}, "threshold_shift_V": 0.688, "largest_force_left_eV_per_angstrom": 0.315, "dopants": {"Mg": {"effective_coordination_number": 3.87, "oxygen_bond_angstrom": 1.994, "share_of_its_oxygens_on_Si": 0.44, "share_of_its_oxygens_on_Hf": 0.78}, "Sn": {"effective_coordination_number": 4.93, "oxygen_bond_angstrom": 2.035, "share_of_its_oxygens_on_Si": 0.38, "share_of_its_oxygens_on_Hf": 0.73}}, "Si_O_Si_bridges": 42, "oxygens_on_one_Si": 13, "O_O_bonds": 0}, "structure_from_the_learned_potentials": {"cell_angstrom": [10.5, 10.5, 29.0], "elements": "Si Si O O Si O O Si O Si Si Si O O O O Si Si O O O O Si O O O O O Si O Si O O O O O Si O Si O Si O O O O O O O O O Si O Si Si Si Si O Si O O O O O Si Si O O O O O O Si O Hf O Hf O O O O O O O O O Hf O Hf Hf O O O O O O Hf Hf O Hf Hf O O O O O O Hf Hf O Hf Hf Hf O O Hf O Hf O O Hf O Hf O O Hf Hf O Hf O O O O O O Hf O O O O Hf O Hf O O Sn Mg O O O Sn O O O O Sn Mg O Sn O O O O Sn O O Sn", "tags": "0110000100011010001011010101101001010110101110000001011100011110110101012221211111212112122112121111211222211121222122222222121122211122112211111111111111111111111111", "positions_angstrom": [[4.136, 7.156, 6.261], [8.495, 10.225, 12.666], [7.714, 2.145, 10.83], [8.192, 3.64, 8.58], [0.783, 10.255, 5.913], [3.46, 0.611, 8.946], [5.888, 6.121, 8.48], [4.135, 6.449, 11.582], [10.328, 5.417, 7.858], [1.398, 2.364, 6.407], [1.23, 7.497, 5.832], [6.972, 4.086, 14.827], [8.755, 9.017, 11.587], [1.045, 3.868, 5.983], [3.221, 2.641, 10.385], [9.166, 0.664, 8.778], [3.33, 0.616, 7.338], [4.938, 7.411, 8.877], [3.007, 9.888, 15.778], [4.761, 0.127, 6.799], [5.076, 6.633, 12.864], [8.527, 6.308, 11.652], [5.347, 4.935, 7.458], [3.082, 0.376, 11.726], [4.253, 4.158, 8.367], [0.293, 7.469, 11.801], [7.31, 9.97, 7.014], [1.421, 6.403, 9.72], [9.343, 7.62, 11.106], [4.71, 5.647, 6.142], [7.04, 2.726, 9.489], [0.608, 2.029, 7.788], [0.932, 1.259, 5.278], [1.19, 0.673, 9.974], [3.703, 7.352, 7.82], [5.877, 3.622, 10.224], [5.804, 9.42, 7.083], [6.364, 1.622, 8.59], [8.732, 5.21, 12.828], [8.168, 1.87, 6.633], [0.027, 1.471, 9.184], [9.794, 10.191, 6.51], [1.236, 9.276, 13.893], [9.923, 5.507, 13.929], [3.923, 4.997, 10.968], [0.265, 6.257, 5.389], [1.03, 7.616, 7.462], [5.348, 8.243, 6.015], [2.071, 10.156, 6.932], [5.714, 8.797, 8.586], [7.937, 3.423, 7.006], [10.201, 2.608, 10.286], [8.584, 0.428, 7.257], [2.744, 1.062, 10.312], [4.298, 3.781, 9.952], [1.319, 6.312, 11.329], [6.418, 3.913, 6.829], [10.377, 4.962, 6.296], [2.784, 7.264, 5.405], [4.531, 7.466, 10.418], [2.65, 6.885, 12.155], [5.89, 2.951, 14.09], [2.747, 4.617, 14.024], [0.256, 6.779, 8.627], [4.956, 7.76, 14.038], [8.197, 2.922, 14.978], [2.973, 2.084, 6.708], [9.559, 7.494, 9.476], [0.846, 8.879, 5.062], [1.021, 4.863, 11.86], [8.918, 4.305, 6.051], [9.143, 2.339, 11.474], [3.594, 0.316, 23.874], [10.214, 7.314, 22.41], [6.08, 2.064, 22.11], [0.436, 5.582, 19.62], [6.078, 5.563, 22.117], [6.208, 0.047, 15.612], [8.703, 10.285, 16.821], [7.57, 2.199, 19.481], [3.992, 1.316, 14.305], [7.811, 5.186, 16.059], [0.828, 9.062, 22.118], [8.843, 9.77, 14.231], [0.826, 5.565, 22.124], [9.886, 5.892, 16.027], [10.183, 3.848, 20.309], [2.301, 2.065, 23.502], [9.509, 2.086, 19.662], [8.842, 3.813, 23.879], [8.803, 2.069, 21.915], [4.852, 7.34, 20.27], [10.144, 0.252, 20.166], [3.556, 2.071, 21.918], [2.323, 10.392, 19.879], [10.213, 3.814, 22.407], [5.936, 2.928, 18.788], [7.315, 5.048, 13.555], [2.788, 8.062, 16.843], [3.092, 1.769, 19.882], [6.078, 9.063, 22.115], [0.558, 4.134, 15.871], [1.421, 2.252, 18.809], [3.554, 9.062, 21.922], [3.592, 3.813, 23.877], [8.8, 5.563, 21.922], [2.3, 5.563, 23.507], [4.036, 9.133, 19.736], [5.895, 4.915, 18.447], [0.763, 9.172, 19.394], [2.3, 9.062, 23.505], [0.061, 9.543, 15.498], [8.842, 0.316, 23.869], [8.841, 7.314, 23.88], [7.549, 9.062, 23.503], [4.282, 1.762, 18.314], [10.217, 0.314, 22.402], [6.401, 3.812, 23.928], [3.551, 5.563, 21.92], [7.551, 2.065, 23.499], [3.591, 7.313, 23.875], [4.966, 0.314, 22.404], [6.403, 0.316, 23.928], [1.151, 3.812, 23.934], [4.135, 5.658, 19.427], [7.549, 5.562, 23.505], [9.268, 7.845, 15.82], [4.436, 0.63, 16.539], [1.154, 0.315, 23.928], [1.151, 7.316, 23.938], [6.401, 7.314, 23.931], [10.002, 5.699, 17.982], [4.775, 0.407, 20.344], [2.268, 5.142, 19.19], [4.963, 3.813, 22.403], [8.803, 9.06, 21.92], [6.903, 7.868, 17.494], [9.537, 2.358, 17.655], [0.829, 2.066, 22.115], [4.964, 7.312, 22.404], [4.518, 3.653, 20.178], [4.035, 3.413, 14.816], [0.026, 7.456, 20.229], [2.468, 7.982, 18.99], [0.857, 3.602, 13.493], [5.855, 0.973, 13.725], [4.177, 6.58, 17.539], [9.502, 1.007, 12.339], [6.993, 0.124, 12.596], [6.135, 6.195, 16.829], [4.365, 9.519, 17.793], [5.479, 4.707, 15.581], [3.043, 2.495, 16.299], [0.406, 1.009, 15.678], [8.135, 1.607, 16.395], [2.167, 6.516, 14.17], [6.292, 2.228, 16.944], [2.92, 10.224, 13.603], [6.308, 7.59, 14.925], [4.645, 9.226, 13.441], [3.715, 7.371, 15.015], [1.282, 7.025, 15.891], [7.509, 8.918, 15.89], [9.15, 3.701, 12.35], [0.864, 9.208, 17.423], [1.028, 2.482, 16.834]]}, "structure_after_r2SCAN": {"cell_angstrom": [10.5, 10.5, 29.0], "elements": "Si Si O O Si O O Si O Si Si Si O O O O Si Si O O O O Si O O O O O Si O Si O O O O O Si O Si O Si O O O O O O O O O Si O Si Si Si Si O Si O O O O O Si Si O O O O O O Si O Hf O Hf O O O O O O O O O Hf O Hf Hf O O O O O O Hf Hf O Hf Hf O O O O O O Hf Hf O Hf Hf Hf O O Hf O Hf O O Hf O Hf O O Hf Hf O Hf O O O O O O Hf O O O O Hf O Hf O O Sn Mg O O O Sn O O O O Sn Mg O Sn O O O O Sn O O Sn", "tags": "0110000100011010001011010101101001010110101110000001011100011110110101012221211111212112122112121111211222211121222122222222121122211122112211111111111111111111111111", "positions_angstrom": [[4.136, 7.156, 6.261], [8.536, 10.203, 12.641], [7.789, 2.505, 11.027], [8.192, 3.64, 8.58], [0.783, 10.255, 5.913], [3.46, 0.611, 8.946], [5.888, 6.121, 8.48], [4.168, 6.438, 11.577], [10.328, 5.417, 7.858], [1.398, 2.364, 6.407], [1.23, 7.497, 5.832], [6.974, 4.148, 14.805], [8.73, 8.934, 11.621], [1.045, 3.868, 5.983], [3.204, 2.644, 10.394], [9.166, 0.664, 8.778], [3.33, 0.616, 7.338], [4.938, 7.411, 8.877], [3.058, 10.005, 15.738], [4.761, 0.127, 6.799], [5.078, 6.626, 12.882], [8.612, 6.186, 11.547], [5.347, 4.935, 7.458], [3.015, 0.414, 11.753], [4.253, 4.158, 8.367], [0.311, 7.425, 11.81], [7.31, 9.97, 7.014], [1.442, 6.392, 9.695], [9.366, 7.583, 11.087], [4.71, 5.647, 6.142], [7.095, 2.762, 9.563], [0.608, 2.029, 7.788], [0.932, 1.259, 5.278], [1.179, 0.651, 9.969], [3.703, 7.352, 7.82], [5.857, 3.619, 10.219], [5.804, 9.42, 7.083], [6.548, 1.498, 8.823], [8.779, 5.193, 12.795], [8.168, 1.87, 6.633], [0.032, 1.458, 9.166], [9.794, 10.191, 6.51], [1.395, 9.087, 13.933], [9.943, 5.685, 13.887], [3.913, 4.984, 10.988], [0.265, 6.257, 5.389], [1.03, 7.616, 7.462], [5.348, 8.243, 6.015], [2.071, 10.156, 6.932], [5.714, 8.797, 8.586], [7.937, 3.423, 7.006], [10.25, 2.624, 10.279], [8.584, 0.428, 7.257], [2.729, 1.064, 10.298], [4.289, 3.773, 9.941], [1.372, 6.32, 11.284], [6.418, 3.913, 6.829], [10.377, 4.962, 6.296], [2.784, 7.264, 5.405], [4.565, 7.461, 10.43], [2.673, 6.911, 12.115], [5.885, 3.046, 14.044], [2.678, 4.769, 14.04], [0.256, 6.779, 8.627], [5.0, 7.813, 14.002], [8.162, 2.983, 15.023], [2.973, 2.084, 6.708], [9.58, 7.513, 9.474], [0.846, 8.879, 5.062], [1.068, 4.84, 11.794], [8.918, 4.305, 6.051], [9.27, 2.344, 11.513], [3.712, 0.417, 23.824], [10.331, 7.414, 22.36], [6.198, 2.165, 22.06], [0.511, 5.653, 19.617], [6.195, 5.664, 22.067], [6.265, 0.158, 15.581], [8.759, 10.372, 16.736], [7.667, 2.256, 19.309], [4.017, 1.419, 14.262], [7.828, 5.312, 15.987], [0.946, 9.163, 22.068], [8.922, 9.743, 14.189], [0.944, 5.665, 22.073], [9.882, 6.045, 16.054], [10.279, 3.916, 20.262], [2.418, 2.166, 23.452], [9.606, 2.165, 19.609], [8.96, 3.914, 23.828], [8.921, 2.17, 21.864], [4.947, 7.442, 20.219], [10.235, 0.346, 20.12], [3.674, 2.172, 21.868], [2.404, 10.49, 19.876], [10.331, 3.915, 22.357], [5.95, 2.971, 18.806], [7.367, 5.014, 13.468], [2.872, 8.163, 16.862], [3.108, 1.86, 19.872], [6.196, 9.164, 22.065], [0.458, 4.065, 15.643], [1.415, 2.296, 18.734], [3.672, 9.163, 21.871], [3.709, 3.914, 23.826], [8.918, 5.664, 21.872], [2.417, 5.663, 23.457], [4.128, 9.243, 19.725], [5.932, 4.953, 18.394], [0.841, 9.264, 19.391], [2.417, 9.163, 23.455], [0.124, 9.579, 15.484], [8.96, 0.417, 23.818], [8.958, 7.414, 23.83], [7.666, 9.163, 23.453], [4.236, 1.892, 18.269], [10.334, 0.415, 22.351], [6.519, 3.913, 23.878], [3.669, 5.664, 21.87], [7.668, 2.166, 23.448], [3.709, 7.414, 23.825], [5.084, 0.415, 22.354], [6.521, 0.416, 23.878], [1.269, 3.913, 23.884], [4.209, 5.735, 19.45], [7.666, 5.663, 23.455], [9.282, 7.928, 15.889], [4.486, 0.74, 16.532], [1.271, 0.416, 23.878], [1.268, 7.417, 23.888], [6.518, 7.415, 23.88], [10.125, 5.636, 17.921], [4.867, 0.545, 20.269], [2.342, 5.221, 19.209], [5.08, 3.914, 22.353], [8.92, 9.161, 21.87], [6.898, 7.969, 17.425], [9.604, 2.378, 17.553], [0.946, 2.166, 22.065], [5.081, 7.412, 22.354], [4.594, 3.745, 20.172], [4.044, 3.523, 14.764], [0.105, 7.538, 20.169], [2.547, 8.092, 18.974], [0.826, 4.124, 13.622], [5.894, 1.094, 13.639], [4.22, 6.667, 17.54], [9.582, 0.95, 12.274], [7.061, 0.184, 12.585], [6.147, 6.274, 16.812], [4.392, 9.629, 17.748], [5.491, 4.81, 15.521], [3.021, 2.647, 16.222], [0.588, 1.032, 15.47], [8.053, 1.672, 16.436], [2.072, 7.109, 14.074], [6.209, 2.3, 16.921], [2.967, 10.284, 13.62], [6.392, 7.68, 14.816], [4.657, 9.256, 13.37], [3.775, 7.473, 15.027], [1.283, 7.109, 15.902], [7.532, 9.008, 15.835], [9.459, 3.633, 12.59], [0.924, 9.327, 17.404], [1.038, 2.466, 16.757]]}, "run_times": ["melt and quench of 2 cells with the learned potential PET-MAD, 64 runs (166 atoms): 2,126 to 6,181 s each on 4 vCPUs (AMD EPYC, Intel Xeon).", "r²SCAN relaxation, 127 runs (166 atoms): 137 to 1,280 s each on 16 vCPUs (AMD EPYC, Intel Xeon).", "HSE06 single point, 4 runs (166 atoms): 487 to 764 s each on 16 vCPUs (AMD EPYC, Intel Xeon)."]}